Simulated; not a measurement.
{"formula": "Sn3Sb", "space_group": "P4/mmm", "property": "orbital make-up of the electronic states", "method": {"name": "r²SCAN+rVV10, with Löwdin's projections of the states", "program": "our DFT code", "known_error": "In our tests on 61 crystals, our DFT code and VASP agreed within 0.05 eV on a centre and 1 point on a share nine times in ten, but another choice of orbitals often changes a share by 10 to 60% of itself, and typically moves a centre by 0.1 eV, or by 0.3 for an early metal's d and 0.7 for a metal's p."}, "notes": ["Our DFT code projects the states on free atoms' orbitals, made orthogonal by Löwdin's method, and our own script averages over energy, so counts and shares are approximate.", "A shell's centre is the mean energy of the middle 80% of its filled states, over all its element's atoms, and its marks are the means around their 10% and 90% points. Its count includes its share of the bonds, so a formally empty shell has one too.", "Energies are from the Fermi level, and states are counted down to −17 eV. A shell may have gaps between its marks, so its centre is a mean and needn't be a level. Weight in a distant band can pull a mark far out, and the centre too.", "Densities of states are of both spins, and are converged to about 5%, except beside narrow peaks and in dips. Those at the Fermi level are averaged over about 0.1 eV, so beside a steep edge they take in its tail.", "The rest of the states lies in shells that aren't named, such as most elements' outer s, or in no orbital, as between the atoms.", "These states are calculated without spin–orbit coupling, which would split Sb 5p and Sn 5p."], "structure": {"cell": {"a": 4.314, "c": 6.085}, "sites": [["Sn", "1a", 0, 0, 0], ["Sn", "1b", 0, 0, 0.5], ["Sn", "1c", 0.5, 0.5, 0], ["Sb", "1d", 0.5, 0.5, 0.5]], "relaxed_in": "r²SCAN+rVV10", "starting_structure": "a calculated one from the Alexandria database"}, "values": {"filled_shells": {"Sn 5s": {"electrons_per_atom": 1.5, "centre_eV": -6.94, "lower_mark_eV": -10.1, "upper_mark_eV": -2.4}, "Sn 5p": {"electrons_per_atom": 2.4, "centre_eV": -3.13, "lower_mark_eV": -8.6, "upper_mark_eV": -0.6}, "Sb 5s": {"electrons_per_atom": 1.7, "centre_eV": -9.13, "lower_mark_eV": -11.2, "upper_mark_eV": -4.0}, "Sb 5p": {"electrons_per_atom": 3.3, "centre_eV": -2.89, "lower_mark_eV": -7.3, "upper_mark_eV": -0.5}}, "states_at_the_fermi_level_per_eV_per_atom": 0.55, "mean_states_per_eV_per_atom_in_ranges_from_the_fermi_level": {"−1.5 to 0 eV": 0.56, "−0.3 to 0 eV": 0.56, "0 to 0.3 eV": 0.52, "0 to 1.5 eV": 0.44}, "shares_at_the_fermi_level_percent": {"Sn 5p": 56, "Sb 5p": 28, "Sn 5s": 12, "Sb 5s": 2, "the rest": 2}, "states_at_the_fermi_level_per_eV_per_atom_of_its_element": {"Sn 5s": 0.086, "Sn 5p": 0.41, "Sb 5s": 0.042, "Sb 5p": 0.61}}, "ground_state": {"method": "r²SCAN+rVV10", "program": "our DFT code", "energy_above_hull_meV_per_atom": 60, "magnetic_order": "none"}, "notes_on_the_results": {"notes": ["Within 1.5 eV of the Fermi level the density of states, per eV and atom and averaged over about 0.1 eV, is highest (0.60) at −1.25 eV. Within 1.5 eV of the Fermi level it is lowest (0.36) at the upper end of that range."]}, "run_times": {"this_property": ["Our DFT code, r²SCAN+rVV10 single point with density of states (4 atoms, 384 k-points, 2,475-point k-mesh for the density of states): 25 s on 4 vCPUs (AMD EPYC)."]}}